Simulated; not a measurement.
{"material": "A free film of rock salt (Fm-3m) MgO with (100) faces, 5 layers of cations thick, at its crystal's own lattice, bare", "series": ["A free film of rock salt (Fm-3m) MgO with (100) faces, at its crystal's own lattice, bare. What changes is the thickness.", "A free film of a compound in the phase rock salt (Fm-3m) with (100) faces, 5 layers of cations thick, at its crystal's own lattice, bare. What changes is the compound."], "method": "Plane-wave PAW DFT in VASP 6.6.1, with static nuclei and a 600 eV cutoff, on a neutral periodic film of Mg5O5 with 14 Å of vacuum and a dipole correction. It was cut from the crystal's r²SCAN+rVV10 structure (indexed on a cell of 4.187, 4.187 and 4.187 Å at 90.0°, 90.0° and 90.0°), with a face of 2.961 × 2.961 Å at 90.0°. Energies are on a 3×5 k-mesh that is shifted off Γ. Levels are on a 6×6 one with Γ, which can miss a band's edge, and so are HSE06's energies, as differences from r²SCAN+rVV10's. One-shot HSE06 is HSE06's energy and levels on r²SCAN+rVV10's orbitals, without self-consistency. There is no vibrational energy, substrate or electrode. The learned potential PET-MAD, with an electrostatic term of ours, relaxed 114 arrangements of a face on 1 cut between the layers of cations, with the inside held, and then 10 whole films. With its steps, r²SCAN+rVV10 relaxed 1 structure. No larger cell was searched, and no other phase unless the film fell into it. Every atom was free, with no symmetry. The other functionals' values are single points on that structure and on its crystal's. By our own marks, a film keeps its phase if at most a twentieth of its middle layers' bonds break, as few are new, and as vectors they lie within 0.35 Å of the crystal's on average. A bond that moves by over 1.2 Å counts as broken.", "known_errors": ["r²SCAN+rVV10's bare surface energies, as means over Wulff shapes, against 17 measured on oxides, nearly all by calorimetry on powders: 28% off on average (our mark is 25%), and 7 are too large in size; the changes between them are 79% off (mark 50%), and 37 of 49 go the right way. This missed our marks. The measurements disagree too: monoclinic ZrO2 has 3.45 J/m² by its heat of solution (Radha et al., 2009), and 1.93 by that of adsorbing water (Drazin and Castro, 2015).", "r²SCAN+rVV10's shifts of the outer atoms, against 18 from diffraction on TiO2, Al2O3, MgO and ZnO: 64% off on average (our mark is 40%), and 12 are too large in size; 16 of 18 have the right sign. This missed our marks.", "The crystals' ionisation energies in HSE06, one-shot or self-consistent, against 9 from photoemission on oxides and GaN: 7% off on average (our mark is 10%), and 3 are too large in size; the changes between them are 71% off (mark 50%), and 24 of 27 go the right way. This missed our marks.", "A search with twice the effort, from another seed, found a lower form, by over 0.02 J/m², in 0 of 40 bare films that keep their phase. The largest gain was 0.00 J/m², or 0% of their mean surface energy.", "The records give the forms so found, but a film with no such start may have missed as much.", "In PBEsol, Quantum ESPRESSO's energies for each area differ from VASP's by 1.1% on average, in 82 of our bare films.", "On average over the 12 of our bare MgO films that had both, one-shot HSE06 differs from self-consistent HSE06 by 0.3% in the energy for each area, +0.18 eV (+3.1%) in the ionisation energy and +0.05 eV (+1.3%) in the gap."], "thickness_at_the_crystal's_density_nm": 1.05, "r²SCAN+rVV10_phase": "Of the 18 bonds that its middle has as cut, it has broken 0, and it has made 0 new. As vectors they lie 0.01 Å from the crystal's. The coordination there is 6.0. So it keeps its phase.", "energies": {"about": "The film's energy over that of its crystal, for the area of its two faces, so it's their mean.", "surface_energy_J_per_m2": {"r²SCAN+rVV10": 1.282, "r²SCAN": 1.097, "PBEsol": 0.998, "LDA": 1.197, "one-shot HSE06": 0.979, "HSE06": 0.976, "spread_as_percent_of_the_main_value": 24}, "the_compound's_usual_phase": "rock salt (Fm-3m)", "the_film's_energy_over_that_phase's_crystal_meV_per_cation": {"r²SCAN+rVV10": 280.5, "r²SCAN": 240.0, "PBEsol": 218.5, "LDA": 262.0, "one-shot HSE06": 214.3, "HSE06": 213.6}}, "r²SCAN+rVV10_stress": {"about": "The film's stress beyond its crystal's, as the mean of its two faces. It's positive where a face would shrink, and x is along the cell's first axis.", "surface_stress_N_per_m": {"xx": 3.54, "yy": 3.54, "xy": 0.0}}, "levels_eV": {"the_top's_vacuum_over_the_bottom's": {"r²SCAN+rVV10": 0.0, "r²SCAN": 0.0, "PBEsol": 0.0, "LDA": 0.0, "HSE06": 0.0}, "about_the_edges": "Against the vacuum beside each face. The film's own edges are its last filled and first empty levels, wherever in the film they lie. The crystal's edges are those of the bulk, placed by the mean potential at the middle layers' cations, so they leave out surface states and confinement.", "the_film's_own_edges": {"r²SCAN+rVV10": {"top": {"ionisation_energy": 5.47, "electron_affinity": 1.25}, "bottom": {"ionisation_energy": 5.47, "electron_affinity": 1.25}, "gap": 4.22}, "one-shot HSE06": {"top": {"ionisation_energy": 6.26, "electron_affinity": 1.2}, "bottom": {"ionisation_energy": 6.26, "electron_affinity": 1.19}, "gap": 5.06}, "HSE06": {"top": {"ionisation_energy": 6.1, "electron_affinity": 1.11}, "bottom": {"ionisation_energy": 6.1, "electron_affinity": 1.1}, "gap": 4.99}}, "the_crystal's_edges": {"r²SCAN+rVV10": {"top": {"ionisation_energy": 5.46, "electron_affinity": -0.29}, "bottom": {"ionisation_energy": 5.46, "electron_affinity": -0.29}, "gap": 5.75}, "one-shot HSE06": {"top": {"ionisation_energy": 6.24, "electron_affinity": -0.36}, "bottom": {"ionisation_energy": 6.24, "electron_affinity": -0.36}, "gap": 6.6}, "HSE06": {"top": {"ionisation_energy": 6.07, "electron_affinity": -0.57}, "bottom": {"ionisation_energy": 6.07, "electron_affinity": -0.57}, "gap": 6.63}}}, "r²SCAN+rVV10_structure": {"about": "Coordinations are Hoppe's effective ones, with their weighted bond lengths. An anion's charge is Bader's, with its hydrogens'. A face's anions are those down to 1.2 Å under its outer layer of cations.", "space_group_within_0.05_A": "P4/mmm", "its_cut_leaves_two_like_faces": true, "the_crystal": {"coordination": 6.0, "bond_A": 2.093, "bader_charge_e": 1.67, "anions": ["1 O on 6 cations at 2.09 Å, -1.67 e"]}, "layers_of_cations_from_the_top": {"coordination": [5.0, 6.0, 6.0, 6.0, 5.0], "bond_A": [2.091, 2.098, 2.093, 2.098, 2.091], "bader_charge_e": [1.68, 1.67, 1.67, 1.67, 1.68]}, "spacings_between_them_A": [2.072, 2.099, 2.099, 2.072], "their_changes_from_the_crystal's_percent": [-1.0, 0.3, 0.3, -1.0], "each_face's_anions_and_any_foreign_ones_inside": {"top": ["1 O on 5 cations at 2.10 Å, -1.68 e"], "bottom": ["1 O on 5 cations at 2.10 Å, -1.68 e"]}, "cell_A": [[2.961, 0.0, 0.0], [0.0, 2.961, 0.0], [0.0, 0.0, 22.4]], "fractional_positions": {"O": "0.0005 0.0024 0.6881; 0.5005 0.5023 0.5934; 0.0005 0.0023 0.5000; 0.5004 0.5024 0.4066; 0.0004 0.0025 0.3119", "Mg": "0.5005 0.5023 0.6862; 0.0005 0.0023 0.5937; 0.5004 0.5023 0.5000; 0.0004 0.0023 0.4063; 0.5004 0.5024 0.3138"}}, "run_times": ["a crystal's r²SCAN+rVV10 relaxation in VASP, with steps from PET-MAD (2 atoms): 89 s on 8 vCPUs (AMD EPYC).", "a search of the faces with the learned potential PET-MAD, 2 runs (10 atoms): 43 to 90 s each on 16 vCPUs (AMD EPYC).", "a film's r²SCAN+rVV10 relaxation in VASP, with steps from PET-MAD (10 atoms): 228 s on 8 vCPUs (Intel Xeon).", "a film's single points in VASP, in r²SCAN+rVV10, r²SCAN, PBEsol and the LDA, with Bader's charges by critic2 (10 atoms): 260 s on 8 vCPUs (AMD EPYC).", "a film's one-shot HSE06 single point in VASP, after one in r²SCAN+rVV10 (10 atoms): 160 s on 8 vCPUs (Intel Xeon).", "a film's HSE06 single point in VASP, after one in r²SCAN+rVV10 (10 atoms): 465 s on 16 vCPUs (AMD EPYC).", "a crystal's single points in VASP, in r²SCAN+rVV10, r²SCAN, PBEsol and the LDA, with Bader's charges by critic2, 2 runs (2 atoms): 55 to 153 s each on 8 vCPUs (AMD EPYC).", "a crystal's one-shot HSE06 single point in VASP, after one in r²SCAN+rVV10, 2 runs (2 atoms): 62 to 71 s each on 8 vCPUs (AMD EPYC).", "a crystal's HSE06 single point in VASP, after one in r²SCAN+rVV10, 2 runs (2 atoms): 338 to 366 s each on 16 vCPUs (AMD EPYC)."]}